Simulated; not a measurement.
{"formula": "Ba2CuTeO6", "space_group": "I4/mmm", "property": "band gap", "method": {"name": "HSE06, without phonons or spin–orbit coupling, but for the values that name the coupling", "program": "dft", "known_error": "In our tests on nine magnetic oxides of copper, HSE06's gap was always wider than the measured one, by 1.4 eV on average."}, "notes": ["Whether the gap is direct is judged in the zone of the magnetic cell, which is twice as large as the crystal's primitive cell and folds its bands.", "Excitations within a partly filled d shell can absorb light far below this gap.", "That is with the moments along c, and is only an estimate, since a magnet's band edges may be other states in the two methods.", "The remaining notes are on the crystal's structure and ground state.", "A real form can lie above another if it is made at high pressure or temperature. DFT can also misrank two forms, as r²SCAN puts rutile above anatase, and hcp Co above bcc.", "r²SCAN can choose the wrong magnetic order, or give one to a crystal that really has none."], "caution": "The crystal's structure or ground state is in some doubt; see the notes after the results.", "values": {"band_gap_eV": 2.97, "gap_type": "indirect", "least_direct_gap_eV": 3.09, "band_gap_with_spin_orbit_eV": 2.96, "sizes_of_the_largest_moments_within_atomic_spheres_μB": {"Cu": 0.77}}, "structure": {"cell": {"a": 5.588, "c": 8.729}, "sites": [["Ba", "4d", 0, 0.5, 0.25], ["Cu", "2a", 0, 0, 0], ["Te", "2b", 0, 0, 0.5], ["O", "4e", 0, 0, 0.2813], ["O", "8h", 0.2524, 0.2524, 0]], "relaxed_in": "r²SCAN", "starting_structure": "a measured one from the Crystallography Open Database"}, "ground_state": {"method": "r²SCAN", "program": "dft", "energy_above_hull_meV_per_atom": 7, "band_gap_eV": 1.02, "band_gap_with_spin_orbit_eV": 1.01, "magnetic_order": "antiferromagnetic"}, "notes_on_the_results": {"notes": ["The gap with spin–orbit coupling is HSE06's, less the 0.01 eV that the coupling takes from the gap in r²SCAN on this structure.", "The remaining notes are on the crystal's structure and ground state.", "The crystal's relaxation began in space group I4/m with 10 atoms in the primitive cell, and ended within 0.03 Å of the higher symmetry of space group I4/mmm.", "The crystal lies 7 meV per atom above another structure of this formula, one from the Materials Project in space group P-1."]}, "run_times": {"this_property": ["HSE06 single point with band energies (20 atoms, 30 k-points, bands at 4 k-points, spin-polarised): 65 s on 16 vCPUs (AMD EPYC)."]}}